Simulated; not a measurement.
{"material": "GaSe-type AlS on GaS, parallel", "series": ["One layer on GaS, parallel, on a common lattice: the upper layer changes", "GaSe-type AlS on one layer, parallel, on a common lattice: the lower layer changes"], "method": "Plane-wave PAW DFT in VASP, with static nuclei and a dipole correction, for a free-standing stack. It's relaxed in r²SCAN+rVV10 at 480 eV and 12×12 k-points, and again in each of rev-vdW-DF2, optB86b-vdW and LDA, on that method's own lattice. The layers are strained to one lattice, at which their tensions cancel, so there is no moiré. HSE06-D3(BJ) gives single points on the r²SCAN+rVV10 structures, at 350 eV and 9×9 k-points. Levels are generalised Kohn–Sham ones, on the mesh and the lines of symmetry, or for HSE06 on its mesh and at the main method's edges and valleys. Spin–orbit coupling is left out unless it's named, and starts with spin were tried in r²SCAN+rVV10. Each layer's type of structure is assumed, and it may never have been made in that form. The whole upper layer is shifted along the cell's long diagonal, and at each shift only its mean place in the plane is held. Each stacking keeps its symmetry, which in the hollows is threefold. Barriers and stresses are read from a Fourier series through those energies and slopes. Real bilayers switch by moving their walls, so the barrier gives no coercive field. The FFT grids are set by hand, so that compared runs share them, and VASP warns wherever one is under its accurate size.", "definitions": "In the eclipsed stacking the facing anions lie over each other, and the hollow ones are a third and two thirds of the cell's long diagonal from it. A stacking's letters are its planes' sites from the bottom, with capitals for the anions and a space between layers. Two layers are parallel if the sites run the same way from the first plane of each to its second. The binding energy is against the layers alone on the same lattice, per area of one interface, and a spacing is between the facing planes of atoms. The potential's step is the electrostatic potential in the vacuum above less that below, and so is positive where the dipole points up. An electron's vacuum level is that much higher below than above. The polarisation is the dipole per area, which is ε₀ times the step. The moved electrons are those that cross the middle of a gap as the layers are put together.", "known_errors": ["Against measurements, r²SCAN+rVV10's mean absolute error, as a share of their mean, is 16% for the steps of BN's and four dichalcogenides' parallel stacks of 2 to 6 layers (chiefly Wang et al., arXiv:2108.07659, and Cao et al., arXiv:2407.20303; 14 values, mostly too low; 18% in changes between like cases, with 13 of 16 the right way; mark met); 2.8% for a BN bilayer's steps up to 1.7 GPa (arXiv:2609.30491; 5 values, mostly too high; 13% in changes between like cases, with 10 of 10 the right way; mark met); 6% for the splittings at K between the layers of WSe₂ (2 values; 36% in changes between like cases, with 1 of 1 the right way; mark met); 7% for bilayers' shear modes (10 values, mostly too low; 29% in changes between like cases, with 4 of 4 the right way; mark met); 6% for their breathing modes (7 values, mostly too low; 48% in changes between like cases, with 5 of 5 the right way; mark met); 51% for a shear wall's width in WS₂ (Weston et al., arXiv:1911.12664, who don't define it; 1 value, too high; mark missed); 0.3% for hexagonal layers' lattice constants, against their bulk crystals' (11 values, mostly too high; 2.2% in changes between like cases, with 53 of 53 the right way; mark met); 1.6% for the distances between layers' middles, against their bulk crystals' (13 values, mostly too high; 3.4% in changes between like cases, with 67 of 67 the right way; mark met). The marks are our own, and were set beforehand.", "Barriers and binding energies weren't checked against measurements. In an early sample of these bilayers, the bridge's energy differs from the RPA's by 6% (40 cases, and 30% at worst) in r²SCAN+rVV10, and by 77% (40 cases, mostly above, and 124% at worst) in HSE06-D3(BJ). Neither the RPA nor HSE06-D3(BJ) has its own spacings, on which that energy depends steeply.", "The LDA has no long-range dispersion. Its binding energies in an early sample of bilayers differ from r²SCAN+rVV10's by 34% (144 cases, mostly below, and 50% at worst).", "In an early sample, Quantum ESPRESSO differs from VASP by 7% (47 cases, mostly below, and at worst −9.9 against +1.9 mV) in the step, and 11% (56 cases, mostly below, and 18% at worst) in the bridge's energy. Each such percentage is the sum of the differences' sizes over the sum of the values'. A later case can differ by more than the sample's worst.", "A Janus layer's own step differs between the codes through Quantum ESPRESSO's potentials, which were made for PBE. In one MoSSe layer its step is 11% under VASP's with PseudoDojo's and 5% over with SG15's, while harder potentials move VASP's by under 2%.", "Band edges and gaps weren't checked against measurements. These methods' gaps, HSE06's included, are usually under a free layer's quasiparticle gap."], "layers_from_the_bottom": [{"layer": "GaS", "structure": "of GaSe's type", "r²SCAN+rVV10": {"own_lattice_constant_A": 3.576, "strain_percent": -0.27, "size_of_its_own_step_V": 0.0}}, {"layer": "GaSe-type AlS", "structure": "of GaSe's type", "r²SCAN+rVV10": {"own_lattice_constant_A": 3.557, "strain_percent": 0.27, "size_of_its_own_step_V": 0.0}}], "symmetry": "The two hollow stackings aren't related by symmetry, so they can differ in energy, and their dipoles needn't be opposite.", "lattice_constant_A": {"r²SCAN+rVV10": 3.567, "rev-vdW-DF2": 3.583, "optB86b-vdW": 3.577, "LDA": 3.523}, "binding_energy_in_the_lower_hollow_meV_per_A2": {"r²SCAN+rVV10": 14.9, "LDA": 8.25}, "stackings": {"first hollow": {"sites": "AbbA BccB", "spacing_A": {"r²SCAN+rVV10": 3.231, "rev-vdW-DF2": 3.156, "optB86b-vdW": 3.155, "LDA": 3.055}, "potential's_step_mV": {"r²SCAN+rVV10": 28.2, "rev-vdW-DF2": 24.3, "optB86b-vdW": 24.5, "LDA": 30.4, "HSE06-D3(BJ)": 20.6}, "upward_force_left_on_the_upper_layer_eV_per_A_per_cell": {"HSE06-D3(BJ)": -0.062}, "electrons_moved_up_1e12_per_cm2": {"r²SCAN+rVV10": [-0.48]}, "shear_mode_of_rigid_layers_per_cm": {"r²SCAN+rVV10": 17.8, "rev-vdW-DF2": 18.2, "optB86b-vdW": 18.3, "LDA": 18.6}, "breathing_mode_of_rigid_layers_per_cm": {"r²SCAN+rVV10": 34.4, "rev-vdW-DF2": 35.6, "optB86b-vdW": 35.9, "LDA": 34.5}, "gap_eV": {"r²SCAN+rVV10": 2.136, "rev-vdW-DF2": 1.834, "rev-vdW-DF2 with spin–orbit coupling": 1.83, "optB86b-vdW": 1.85, "LDA": 1.692, "HSE06": 2.581}, "valence_and_conduction_edges_against_the_vacuum_above_eV": {"r²SCAN+rVV10": [-6.2, -4.064], "rev-vdW-DF2": [-6.167, -4.333], "rev-vdW-DF2 with spin–orbit coupling": [-6.163, -4.333], "optB86b-vdW": [-6.144, -4.294], "LDA": [-6.118, -4.426], "HSE06": [-6.533, -3.953]}, "their_places": {"r²SCAN+rVV10": ["0.20 of the way from Γ to K, with 54% and 46% on the layers from the bottom", "M, with 6% and 94% on the layers from the bottom"], "rev-vdW-DF2 with spin–orbit coupling": ["0.20 of the way from Γ to K, with 55% and 45% on the layers from the bottom", "M, with 9% and 91% on the layers from the bottom"], "HSE06": ["0.20 of the way from Γ to K, with 56% and 44% on the layers from the bottom", "M, with 5% and 95% on the layers from the bottom"]}}, "second hollow": {"sites": "AbbA CaaC", "energy_over_the_first_hollow_meV_per_cell": {"r²SCAN+rVV10": -0.03, "rev-vdW-DF2": -0.51, "optB86b-vdW": -0.44, "LDA": -0.68, "HSE06-D3(BJ)": -0.78}, "spacing_A": {"r²SCAN+rVV10": 3.228, "rev-vdW-DF2": 3.152, "optB86b-vdW": 3.151, "LDA": 3.045}, "potential's_step_mV": {"r²SCAN+rVV10": 25.9, "rev-vdW-DF2": 30.3, "optB86b-vdW": 29.3, "LDA": 42.9, "HSE06-D3(BJ)": 14.7}, "upward_force_left_on_the_upper_layer_eV_per_A_per_cell": {"HSE06-D3(BJ)": -0.063}, "electrons_moved_up_1e12_per_cm2": {"r²SCAN+rVV10": [-0.92]}, "shear_mode_of_rigid_layers_per_cm": {"r²SCAN+rVV10": 17.9, "rev-vdW-DF2": 18.4, "optB86b-vdW": 18.5, "LDA": 19.0}, "breathing_mode_of_rigid_layers_per_cm": {"r²SCAN+rVV10": 34.2, "rev-vdW-DF2": 35.3, "optB86b-vdW": 35.7, "LDA": 34.3}, "gap_eV": {"r²SCAN+rVV10": 2.143, "rev-vdW-DF2": 1.832, "rev-vdW-DF2 with spin–orbit coupling": 1.829, "optB86b-vdW": 1.848, "LDA": 1.688, "HSE06": 2.588}, "valence_and_conduction_edges_against_the_vacuum_above_eV": {"r²SCAN+rVV10": [-6.198, -4.055], "rev-vdW-DF2": [-6.16, -4.328], "rev-vdW-DF2 with spin–orbit coupling": [-6.157, -4.328], "optB86b-vdW": [-6.138, -4.29], "LDA": [-6.105, -4.416], "HSE06": [-6.533, -3.945]}, "their_places": {"r²SCAN+rVV10": ["0.20 of the way from Γ to K, with 54% and 46% on the layers from the bottom", "M, with 10% and 90% on the layers from the bottom"], "rev-vdW-DF2 with spin–orbit coupling": ["0.20 of the way from Γ to K, with 56% and 44% on the layers from the bottom", "M, with 14% and 86% on the layers from the bottom"], "HSE06": ["0.20 of the way from Γ to K, with 55% and 45% on the layers from the bottom", "M, with 8% and 92% on the layers from the bottom"]}}, "bridge": {"sites": "midway between the hollows", "energy_over_the_first_hollow_meV_per_cell": {"r²SCAN+rVV10": 12.17, "LDA": 11.76, "HSE06-D3(BJ)": 16.18}, "spacing_A": {"r²SCAN+rVV10": 3.33, "LDA": 3.181}, "potential's_step_mV": {"r²SCAN+rVV10": 24.4, "LDA": 30.9, "HSE06-D3(BJ)": 16.1}, "upward_force_left_on_the_upper_layer_eV_per_A_per_cell": {"HSE06-D3(BJ)": -0.061}}, "eclipsed": {"sites": "AbbA AbbA", "energy_over_the_first_hollow_meV_per_cell": {"r²SCAN+rVV10": 59.21, "optB86b-vdW": 62.43, "LDA": 47.95, "HSE06-D3(BJ)": 83.58}, "spacing_A": {"r²SCAN+rVV10": 3.828, "rev-vdW-DF2": 3.728, "optB86b-vdW": 3.721, "LDA": 3.713}, "potential's_step_mV": {"r²SCAN+rVV10": 9.2, "rev-vdW-DF2": 10.9, "optB86b-vdW": 10.0, "LDA": 9.7, "HSE06-D3(BJ)": 4.7}, "upward_force_left_on_the_upper_layer_eV_per_A_per_cell": {"HSE06-D3(BJ)": -0.059}}}, "sliding_between_the_hollows": {"change_in_the_step_from_the_first_to_the_second_mV": {"r²SCAN+rVV10": -2.3, "rev-vdW-DF2": 6.0, "optB86b-vdW": 4.8, "LDA": 12.6, "HSE06-D3(BJ)": -6.0}, "half_the_change_in_polarisation_pC_per_m": {"r²SCAN+rVV10": 0.01, "rev-vdW-DF2": 0.027, "optB86b-vdW": 0.021, "LDA": 0.056, "HSE06-D3(BJ)": 0.026}, "methods_agree_on_that_change's_sign": "no", "methods_agree_on_the_lower_hollow": "too small to tell in some", "barrier_from_the_lower_hollow_meV_per_cell": {"r²SCAN+rVV10": 12.21, "LDA": 12.44}, "barrier_from_the_lower_hollow_meV_per_A2": {"r²SCAN+rVV10": 1.108, "LDA": 1.158}, "barrier_from_the_higher_hollow_meV_per_cell": {"r²SCAN+rVV10": 12.17, "LDA": 11.76}, "largest_shear_stress_out_of_the_lower_hollow_MPa": {"r²SCAN+rVV10": 265.0, "optB86b-vdW": 289.0, "LDA": 289.0}}, "r²SCAN+rVV10_along_the_long_diagonal": {"shift_from_the_eclipsed_stacking_A": [0.0, 1.03, 2.059, 2.574, 3.089, 3.604, 4.119, 5.148], "energy_meV_per_cell": [59.21, 36.54, 0.0, 6.84, 12.17, 6.84, -0.03, 36.55], "spacing_A": [3.828, 3.571, 3.231, 3.289, 3.33, 3.287, 3.228, 3.571], "potential's_step_mV": [9.2, 15.9, 28.2, 26.0, 24.4, 24.1, 25.9, 14.5]}, "r²SCAN+rVV10_structure_in_the_second_hollow": {"cell_A": [[3.0889, -1.7834, 0.0], [3.0889, 1.7834, 0.0], [0.0, 0.0, 27.0]], "fractional_positions": {"S": "0.0000 0.0000 0.2684; 0.0000 0.0000 0.4388; 0.6667 0.6667 0.5583; 0.6667 0.6667 0.7315", "Ga": "0.3333 0.3333 0.3085; 0.3333 0.3333 0.3988", "Al": "0.0000 0.0000 0.5970; 0.0000 0.0000 0.6928"}}, "run_times": ["r²SCAN+rVV10 relaxation in VASP, 10 runs (4 atoms): 62 to 695 s each on 8 vCPUs (AMD EPYC, Intel Xeon).", "r²SCAN+rVV10 relaxation in VASP, 5 runs (4 to 8 atoms): 309 to 936 s each on 16 vCPUs (AMD EPYC, Intel Xeon).", "r²SCAN+rVV10 relaxation in VASP, 6 runs (8 atoms): 727 to 1,050 s each on 32 vCPUs (AMD EPYC).", "r²SCAN+rVV10 single point and bands in VASP, 2 runs (8 atoms): 313 to 381 s each on 32 vCPUs (Intel Xeon).", "r²SCAN+rVV10 single points in VASP, 2 runs (8 atoms): 768 to 814 s each on 16 vCPUs (AMD EPYC, Intel Xeon).", "rev-vdW-DF2 relaxation in VASP, 13 runs (4 to 8 atoms): 37 to 437 s each on 8 vCPUs (AMD EPYC, Intel Xeon).", "rev-vdW-DF2 relaxation in VASP, 5 runs (8 atoms): 244 to 492 s each on 16 vCPUs (AMD EPYC).", "rev-vdW-DF2 single point and bands in VASP, 2 runs (8 atoms): 207 to 275 s each on 16 vCPUs (AMD EPYC).", "rev-vdW-DF2 single point and bands with spin–orbit coupling in VASP, 2 runs (8 atoms): 753 to 883 s each on 32 vCPUs (AMD EPYC, Intel Xeon).", "rev-vdW-DF2 single points in VASP, 2 runs (8 atoms): 502 to 762 s each on 8 vCPUs (AMD EPYC).", "optB86b-vdW relaxation in VASP, 13 runs (4 to 8 atoms): 47 to 531 s each on 8 vCPUs (AMD EPYC, Intel Xeon).", "optB86b-vdW relaxation in VASP, 5 runs (8 atoms): 288 to 590 s each on 16 vCPUs (AMD EPYC, Intel Xeon).", "optB86b-vdW single point and bands in VASP, 2 runs (8 atoms): 101 to 213 s each on 16 vCPUs (AMD EPYC).", "optB86b-vdW single points in VASP, 2 runs (8 atoms): 471 to 522 s each on 8 vCPUs (AMD EPYC, Intel Xeon).", "LDA relaxation in VASP, 13 runs (4 to 8 atoms): 18 to 353 s each on 8 vCPUs (AMD EPYC, Intel Xeon).", "LDA relaxation in VASP, 5 runs (8 atoms): 236 to 534 s each on 16 vCPUs (AMD EPYC, Intel Xeon).", "LDA single point and bands in VASP, 2 runs (8 atoms): 127 to 258 s each on 16 vCPUs (AMD EPYC, Intel Xeon).", "LDA single points in VASP, 2 runs (8 atoms): 293 to 367 s each on 8 vCPUs (AMD EPYC, Intel Xeon).", "HSE06-D3(BJ) single point in VASP, 4 runs (8 atoms): 1,349 to 2,130 s each on 32 vCPUs (AMD EPYC, Intel Xeon).", "r²SCAN+rVV10 single points with spin in VASP, 2 runs (8 atoms): 641 to 1,117 s each on 16 vCPUs (AMD EPYC, Intel Xeon).", "r²SCAN+rVV10 single points of the layers, together and alone, in VASP, 2 runs (8 atoms): 285 to 325 s each on 16 vCPUs (AMD EPYC, Intel Xeon)."]}